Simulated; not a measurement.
{"kind": "a ferroelectric domain wall in a random alloy", "material": "Zr₀.₉₂₉Si₀.₀₇₁O₂", "phase": "the polar orthorhombic phase (Pca2₁), with its long axis a, its polar and spacer layers of oxygen stacked along b, and its polar axis c. Its non-polar parent is taken as the cubic fluorite", "condition": "on its own relaxed lattice", "wall": "180° wall on (010), with the tetragonal pattern reversed and the polar layers in register, which is locally Pbca", "domains": "B is A under the operation (a,b,−c) about a cation's site of the cubic fluorite. The tetragonal pattern is the oxygen columns' alternating shift along a.", "route": "As the wall moves, the threefold oxygens pass through the cations' plane, into the next tetrahedron along c. A layer that is half switched shears towards the monoclinic phase, and isn't counted as a form of this wall.", "method": "Plane-wave PAW DFT at 0 K, with no applied field and no zero-point energy, in the DFT code, whose builds are named with the runs below. The main method is r²SCAN+rVV10, on whose forces the structures were relaxed. The periodic cell has 168 sites and two walls, and is 35 Å long. It holds one random arrangement (number 1), with the guests spread evenly over the planes, and its lattice is the single domain's, relaxed in the host's shape. The wall's energy is the mean of four walls, from two cells in which the domains have changed places, so that the alloy's local preference for either domain cancels. One wall was then put at four places, 5.0 Å apart, which climbing elastic bands join. The learned potential PET-MAD proposed starts and steps. It relaxed 6 shaken copies of each single domain, 11 of each place of the wall and several starting paths for each band, and DFT tried the lowest. A copy of a single domain in which a row had reversed wasn't counted, though in a rich alloy one can be lower. The values in r²SCAN, PBEsol, LDA and HSE06 are single points on the main method's structures, stretched as each one's lattice of the pure host is, which tend to agree better than separate relaxations would. In a rich alloy the pure host's stretch leaves the other methods under stress. The DFT code's energies are on a shifted 2×2×1 k-mesh, at a cutoff of 540 eV (510 in HSE06). Its search for lower electronic states was on for each of those points, which were closed shells, without spin.", "numerical_checks": "One arrangement in a small cell is only a sample. Along one series of AlScN the wall's energy strayed from a smooth trend by up to about 20%. Barriers hold only for the cell that is named, since in AlN eight lone defects' effects on one changed by 100% of their mean size, on average, in a cell of twice the area.", "series": ["The 180° wall on (010), with the tetragonal pattern reversed and the polar layers in register, which is locally Pbca, moving so that the threefold oxygens pass through the cations' plane, into the next tetrahedron along c, in ZrO₂ alloyed with Si, in arrangement 1, changing the share of its Zr that is replaced", "The 180° wall on (010), with the tetragonal pattern reversed and the polar layers in register, which is locally Pbca, moving so that the threefold oxygens pass through the cations' plane, into the next tetrahedron along c, in ZrO₂ with about 6% of its Zr replaced, in arrangement 1, changing the guests"], "lab_check": "No measured wall energy, barrier or binding energy was found for HfO₂ or ZrO₂, so these values are unchecked. Of the first twelve 180° walls calculated in Hf₀.₅Zr₀.₅O₂, the main method's lowest is the one that is locally Pbca, which is the one that has been imaged (PMC8814215). That is a weak test, since earlier calculations agree. A preprint's line scans find more La at two of HfO₂'s walls than in the domains (arXiv:2603.15041), and our mark, set beforehand, was that La paired with a vacancy binds by over 0.05 eV at more than half of the walls. It does so at four of the six that were calculated, one of them by only 0.07 eV, and the other two give no binding, since the vacancy hops. That too is weak, as it tests only a sign, and our rule for telling a hop was settled after those runs.", "doubts": ["Some of these results are doubtful; see the notes after them."], "wall_energy_mJ_per_m2": {"r²SCAN+rVV10": 40, "r²SCAN": 54, "PBEsol": 28, "LDA": 15, "HSE06": 56}, "agreement": "The methods agree on the sign of the wall's energy, and span 73% of the largest value.", "frame": "The wall lies in the xy plane, with the domain A above it and B below, and a step moves it upwards, so that B grows. From the non-polar parent, A's cations are shifted against its anions towards +x, and B's towards −x, and at a 90° wall both towards +z as well. A row is a line of atoms along x.", "steps": [{"band": 1, "cations_beside_the_oxygens_that_move": {"Zr": 8}, "top_over_its_first_and_last_end_eV": {"r²SCAN+rVV10": [0.1, 1.748], "r²SCAN": [0.11, 1.789], "PBEsol": [0.116, 1.505], "LDA": [0.108, 1.515], "HSE06": [0.124, 1.8]}, "highest_climb_between_its_images_upwards_and_downwards_eV": {"r²SCAN+rVV10": [0.18, 1.75]}}, {"band": 3, "cations_beside_the_oxygens_that_move": {"Zr": 8}, "barrier_upwards_and_downwards_eV": {"r²SCAN+rVV10": [0.614, 1.127], "r²SCAN": [0.711, 1.201], "PBEsol": [0.606, 1.167], "LDA": [0.599, 1.168], "HSE06": [0.818, 1.336]}}], "in_r²SCAN+rVV10": {"lattice_Å": {"a": 5.295, "b": 5.042, "c": 5.053}, "shift_between_the_domains_as_a_share_of_the_pure_host's": 1.245, "wall's_area_in_the_cell_Å2": 53.5, "pure_host's_wall_energy_mJ_per_m2": -23, "bonds_and_charges": {"about": "An ion's neighbours are the counter-ions within 1.27 times the mean of its three shortest bonds.", "in_a_single_domain": {"O": {"least_and_most_Bader_charge": [-1.56, -1.27]}, "Zr": {"ions_by_number_of_neighbours": {"6": 8, "7": 42, "8": 2}, "shortest_mean_longest_bond_Å": [1.984, 2.165, 2.532], "least_and_most_Bader_charge": [2.67, 2.73]}, "Si": {"ions_by_number_of_neighbours": {"4": 1, "5": 3}, "shortest_mean_longest_bond_Å": [1.666, 1.761, 1.955], "least_and_most_Bader_charge": [3.29, 3.3]}}, "within_2.9_Å_of_the_walls": {"O": {"least_and_most_Bader_charge": [-1.54, -1.32]}, "Zr": {"ions_by_number_of_neighbours": {"7": 16}, "shortest_mean_longest_bond_Å": [1.995, 2.161, 2.329], "least_and_most_Bader_charge": [2.68, 2.7]}}}, "about_the_shift_between_the_domains": "It's the oxygens' travel on this route, which grows as the polar distortion weakens."}, "gap_on_the_k-mesh,_which_misses_Γ,_in_a_single_domain_and_with_the_walls_eV": {"r²SCAN+rVV10": [4.43, 4.28], "HSE06": [5.58, 5.42]}, "structure_in_r²SCAN+rVV10": {"about": "The atoms within 2.9 Å of the plane where the domains were joined, in Å.", "cell": [[5.053, 5.295, 0.0], [-5.053, 5.295, 0.0], [0.103, 0.05, 35.21]], "atoms": ["O -0.853 1.893 -2.258", "O -3.289 6.029 -2.096", "O -0.813 4.621 -2.823", "O 1.723 3.500 -2.743", "O -0.784 7.277 -2.126", "O -3.341 0.771 -2.220", "O -5.777 4.613 -2.840", "O -3.312 3.412 -2.890", "Zr -0.096 0.186 -1.148", "Zr 2.440 2.506 -1.142", "Zr -0.071 5.479 -1.166", "Zr -2.625 2.486 -1.189", "O 1.177 1.417 0.238", "O -1.332 6.586 0.249", "O 1.154 3.937 -0.145", "O 3.652 4.055 -0.083", "O 1.199 6.708 0.211", "O -1.344 1.317 0.196", "O -3.912 3.934 -0.217", "O -1.371 4.032 -0.207", "Zr -0.088 2.862 1.196", "Zr -2.645 5.146 1.129", "Zr -0.111 8.141 1.177", "Zr 2.413 5.168 1.254", "O -2.134 6.135 2.887", "O 0.533 4.711 2.136", "O 3.055 3.347 2.446", "O 0.687 7.305 2.807", "O -1.824 0.791 2.850", "O -4.477 4.635 2.123", "O -1.882 3.466 2.204"]}, "notes_on_the_results": {"doubts": ["Even in a single domain, at least one of the 14 polar rows keeps under a sixth of the pure host's shift, so the domains are only partly polar.", "Band 2 has more humps than its images resolve, so a lower form or path may have been missed."]}, "run_times": ["r²SCAN+rVV10 relaxation of the unit cell, with starts or steps proposed by the learned potential PET-MAD, and its Berry phases (12 atoms): 42 s on 8 vCPUs (AMD EPYC).", "r²SCAN+rVV10 relaxations and elastic bands of a clean wall in the DFT code, with starts or steps proposed by the learned potential PET-MAD and a rough term for long-range fields (84 atoms): 971 s on 16 vCPUs (AMD EPYC).", "r²SCAN+rVV10 single points, with a search for lower electronic states, 2 runs (84 to 168 atoms): 196 to 1,893 s each on 16 vCPUs (AMD EPYC, Intel Xeon).", "r²SCAN+rVV10 relaxations of the alloy's two single domains, in the DFT code, with starts or steps proposed by the learned potential PET-MAD (168 atoms): 338 s on 16 vCPUs (AMD EPYC).", "r²SCAN+rVV10 relaxations of the alloy with the wall at one place, in the DFT code, with starts or steps proposed by the learned potential PET-MAD, 5 runs (168 atoms): 196 to 351 s each on 16 vCPUs (AMD EPYC, Intel Xeon).", "r²SCAN+rVV10 elastic bands of one step of the wall, in the DFT code, with starts or steps proposed by the learned potential PET-MAD, 3 runs (168 atoms): 2,625 to 4,985 s each on 16 vCPUs (AMD EPYC 9755, Intel Xeon).", "r²SCAN relaxation of the unit cell, with starts or steps proposed by the learned potential PET-MAD, and its Berry phases (12 atoms): 49 s on 8 vCPUs (AMD EPYC).", "r²SCAN single points, with a search for lower electronic states (168 atoms): 1,859 s on 16 vCPUs (Intel Xeon).", "PBEsol relaxation of the unit cell, with starts or steps proposed by the learned potential PET-MAD, and its Berry phases (12 atoms): 51 s on 8 vCPUs (AMD EPYC).", "PBEsol single points, with a search for lower electronic states (168 atoms): 279 s on 16 vCPUs (AMD EPYC).", "LDA relaxation of the unit cell, with starts or steps proposed by the learned potential PET-MAD, and its Berry phases (12 atoms): 42 s on 8 vCPUs (AMD EPYC).", "LDA single points, with a search for lower electronic states (168 atoms): 242 s on 16 vCPUs (Intel Xeon).", "HSE06 relaxation of the unit cell, with starts or steps proposed by the learned potential PET-MAD (12 atoms): 51 s on 8 vCPUs (AMD EPYC).", "HSE06 single points, with a search for lower electronic states (168 atoms): 8,383 s on 16 vCPUs (Intel Xeon)."]}